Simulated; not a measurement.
{"formula": "Ca2LaFe3O8", "space_group": "Pmc2_1", "property": "altermagnetism and spin splitting", "method": {"name": "r²SCAN+U (U = 2.5 eV on Fe)", "program": "dft", "known_error": "Its classing of a given order agreed with a second analysis for all 137 antiferromagnets in our tests, so it is as sure as the calculated order and structure."}, "notes": ["The remaining notes are on the crystal's structure and ground state.", "In our tests on oxides, the gap in r²SCAN with a U missed measured ones by 0.5 eV on average, and was about as often too wide as too narrow.", "r²SCAN+U can choose the wrong magnetic order, or give one to a crystal that really has none."], "values": {"is_altermagnet": false, "largest_spin_moment_within_a_sphere_μB": 3.87, "best_other_order_less_best_altermagnet_meV_per_magnetic_atom": -23}, "structure": {"cell": {"a": 11.225, "b": 5.586, "c": 5.513}, "sites": [["Ca", "4c", 0.3158, 0.2269, 0], ["La", "2a", 0, 0.241, 0.0608], ["Fe", "2b", 0.5, 0.3145, 0.4804], ["Fe", "4c", 0.1768, 0.2601, 0.5332], ["O", "2a", 0, 0.3253, 0.5241], ["O", "2b", 0.5, 0.3788, 0.1379], ["O", "4c", 0.1485, 0.0244, 0.81], ["O", "4c", 0.2019, 0.4689, 0.2536], ["O", "4c", 0.358, 0.1708, 0.5684]], "relaxed_in": "r²SCAN+U (U = 2.5 eV on Fe)", "starting_structure": "a calculated one from the Open Quantum Materials Database"}, "ground_state": {"method": "r²SCAN+U", "program": "dft", "energy_above_hull_meV_per_atom": 0, "magnetic_order": "antiferromagnetic"}, "notes_on_the_results": {"notes": ["In the calculated order, spins are opposed in all of the Fe1–Fe1 pairs at 3.45 Å and in all of the Fe1–Fe2 pairs at 3.65 Å. An element's sites are numbered as they come in the structure. The real crystal's pattern can be another.", "It isn't an altermagnet, since a translation takes one spin's atoms to the other's, which makes the two spins' bands the same at every k-point. Of the orders that were searched, the best altermagnet lies 23 meV per Fe higher. That compares the best order of each sort on the structure and k-points of the search's rougher runs, and so leaves out what each gains by relaxing."]}}